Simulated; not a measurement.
{"material": "amorphous Tm₀.₉Y₀.₁O₁.₅ on GaN", "family": "amorphous insulators on GaN and silicon carbide", "design": {"channel": "GaN", "host": "Tm", "guest": "Y", "share": 0.1, "nitrogen": 0}, "what": "band alignment of amorphous Tm₀.₉Y₀.₁O₁.₅ on GaN(0001)", "method": "The line-up is the mean of 10 stacks in r²SCAN, and the insulator's edges are the median of 6 vibrating cells in dielectric-dependent PBE0. All were quenched with the learned potential PET-MAD. The channel's edges are HSE06's, with spin–orbit coupling. The code is our DFT code, but for the channel's lattice and spin–orbit shift and the permittivity, which are VASP's. The interfaces are abrupt, with no interlayer. A stack has a gap if r²SCAN gives it over 0.3 eV at its one k-point. The others are averaged in, and the barriers are unsound if they are the majority. The optical permittivity is from r²SCAN in VASP.", "check_against_measurements": {"summary": "Barriers for holes were compared with 18 photoemission values from three groups, mostly of simple oxides on GaN. A change of insulator within one group's values was 0.63 eV off, against 1.03 eV for predicting no change, but among the metal oxides alone it was hardly better than predicting no change. Barriers for electrons failed the same check (1.6 eV off, no better than no change), and oxynitrides, the interface's own dipole and the other properties are unchecked.", "properties": {"barrier for holes": {"bar": "missed, with an error in a change of 0.63 eV, where 0.5 was allowed and predicting no change gives 1.03", "least_change_taken_as_resolved": "0.65 eV"}}, "failed": {"barrier for electrons": "an error in a change of 1.63 eV, against a bar of 0.50 and 1.60 for predicting no change"}}, "known_limit": "Against 12 measured cases on GaN and SiC, ten of this method's conduction edges were within about 0.8 eV, as often high as low. MgO's was about 3 eV too low, and that of an oxide of Al and Ti 1.5 eV too high. So a change in the barrier for electrons between insulators was no better than predicting none. Where our DFT code holds a lanthanide's 4f shell in the core, it uses pslibrary's PAW files with an added f projector. That projector was set by agreement with VASP, so a repeat in VASP isn't wholly independent.", "caveats": ["The learned potential treated Tm as Lu. DFT has Tm with its 4f shell in the core, so the edges leave out any 4f levels.", "By our own rule, a cell is partly crystallised if its cations' strongest Bragg peak is over half a perfect crystal's. Glassy ones have 0.15 to 0.4 of it, and some lie between.", "The hybrid's gaps of these glasses can miss those of real films by about 2 eV either way. Silica's is 9.9 eV against a measured 8.9 (Afanas'ev and Stesmans, 2000), and MgO's barriers on GaN are 2.3 eV for holes and 0.1 for electrons, against a measured 1.2 and 2.8 (Supardan and colleagues, 2019)."], "percent_of_stacks_with_a_gap": 100.0, "channel_gap_ev": 3.154, "values": {"electron_barrier_ev": 1.448, "hole_barrier_ev": 1.212, "insulator_gap_ev": 5.814, "density_g_cm3": 8.599, "optical_permittivity": 3.767}, "standard_errors_of_sampling": {"electron_barrier_ev": 0.135, "hole_barrier_ev": 0.143, "insulator_gap_ev": 0.093, "density_g_cm3": 0.072, "optical_permittivity": 0.036}, "partly_crystallised_but_counted_with_the_rest": {"stacks": "4 of 10", "cells_of_the_glass": "1 of 6"}, "definitions": "The barrier for holes is the channel's valence edge less the insulator's, and that for electrons is the insulator's conduction edge less the channel's. By our own rule, the glass's valence edge passes over one filled level for every 20 anions, which in oxides usually puts it 0.2 to 0.7 eV under the highest, and with nitrogen can put it further. Its conduction edge passes over up to as many empty levels that are spread over fewer than ten atoms.", "run_times": ["r²SCAN and HSE06 on the channel's crystal in our DFT code (4 atoms): 11 s on 16 vCPUs (Intel Xeon).", "melt, quench and vibrations of the glass with PET-MAD, 6 runs (100 atoms): 1,523 to 2,449 s each on 4 vCPUs (AMD EPYC).", "r²SCAN relaxation of the glass in our DFT code, 6 runs (100 atoms): 182 to 982 s each on 16 vCPUs (AMD EPYC, Intel Xeon).", "levels of the glass in our DFT code, once with HSE06 and twice with dielectric-dependent PBE0, 6 runs (100 atoms): 306 to 554 s each on 16 vCPUs (AMD EPYC, Intel Xeon).", "melt and quench of the insulator on the channel with PET-MAD, 10 runs (277 atoms): 786 to 2,407 s each on 16 vCPUs (AMD EPYC, Intel Xeon).", "r²SCAN relaxation of the stack in our DFT code, 10 runs (367 atoms): 420 to 1,184 s each on 16 vCPUs (AMD EPYC, Intel Xeon)."]}